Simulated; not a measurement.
{"reaction": "GaH2(NCO) → GaH + HNCO", "what": "Reductive elimination of H–NCO from dihydrido(isocyanato)gallium, in the gas", "ligands": {"NCO": "isocyanato"}, "about": "Each species is calculated as one uncharged molecule in vacuum, in its lowest form found, whatever its form in a real solid, liquid or vapour. Molecules are chosen to fill series, and some have never been made.", "series": ["Reductive elimination of H–NCO from MH2(NCO), in the gas", "Reductive elimination of H–X from GaH2X, in the gas"], "method": {"program": "The DFT code, in Gaussian basis sets, with all electrons and scalar relativity (X2C).", "structures": "Shapes, conformers and spins were searched with the learned potential OrbMol-v2. The lowest few of each spin were then relaxed in PBE0-D3(BJ), which also gave the harmonic vibrations. That used x2c-TZVPPall on C and H, and the energies' basis on other atoms.", "energies": "Single points on those structures, each with a search for lower electronic states, in x2c-TZVPPall (quadruple zeta from K on) with added diffuse functions, and with no counterpoise correction. Open shells are unrestricted, and so is a singlet where that lowers it. Each species has the spin that is lowest in ωB97M-V, which is the main method. ωB97M(2) is a double hybrid.", "CCSD(T)": "On restricted Hartree–Fock orbitals, in x2c-TZVPPall, plus MP2's change on going to x2c-QZVPPall with added diffuse functions. Hf to Hg instead have cc-pwCVTZ-PP and cc-pwCVQZ-PP, with core potentials. The valence is correlated, with any shells just under it, and the rest is frozen. It isn't extrapolated to a complete basis.", "thermal_terms": "An ideal gas at 1 bar, of rigid rotors with PBE0-D3(BJ)'s unscaled harmonic vibrations. The entropy of modes under about 100 cm⁻¹ is damped by Grimme's formula. Only one conformer counts, so entropies and free energies of floppy molecules are rough. All the methods share these terms, and the spin–orbit shift.", "charges_and_bond_orders": "Intrinsic charges and spin populations come from the DFT code's own form of intrinsic atomic orbitals, and bond orders are Wiberg–Mayer indices in similar orbitals.", "spin_orbit_coupling": "Only degenerate radicals' first-order lowering is counted, from their PBE0 orbitals, or for a free atom from the DFT code's built-in PBE atom."}, "check_against_measurements": "This reaction counts as unchecked, as the check had too few cases like it. On 16 measured enthalpies of reductive elimination (of H2, CH4, SiH4 or a halogen, mostly from groups 13 and 14), ωB97M-V is off by a mean of 11 kJ/mol (3.7%), and passes the marks that were set beforehand.", "check_of_the_search": "Of 139 random reactions that were searched again, with 2.5 times the effort and other random starts, 0 of 263 species and 2 of 32 saddles came out over 4 kJ/mol lower. The largest fall in a barrier was 41 kJ/mol (13%). The reaction enthalpies moved by a mean of 0.1 kJ/mol (0.04%). That leaves out 1 whose repeat hadn't ended.", "products_less_reactants": {"enthalpy_at_298_K_kJ_per_mol": {"ωB97M-V": 142.1, "PBE0-D3(BJ)": 148.9, "r²SCAN-D4": 162.5, "ωB97M(2)": 152.1, "CCSD(T)": 144.8}, "agreement": "The 5 values agree on its sign. They span 20 kJ/mol, or 14% of ωB97M-V's.", "its_parts_kJ_per_mol": {"ωB97M-V electronic energy": 143.3, "spin–orbit shift": 0.0, "PBE0-D3(BJ) zero-point energy": -4.4, "heating to 298 K": 3.2}, "PBE0-D3(BJ)_entropy_at_298_K_J_per_mol_K": 128, "ωB97M-V_Gibbs_energy_at_1_bar_kJ_per_mol": {"298 K": 104, "500 K": 77, "700 K": 50}, "D3(BJ)_dispersion's_part_of_PBE0's_value_kJ_per_mol": 3.7}, "barrier": {"path": "One step, in the reactant's spin, in which a hydrogen moves from the centre to the ligand, which leaves. No other mechanism was searched, and one may be faster.", "search": "It's the lowest found in 16 tries with the learned potential OrbMol-v2, refined in PBE0-D3(BJ). It was followed downhill to both sides in PBE0-D3(BJ) too.", "check_against_measurements": "This reaction counts as unchecked, as the check had too few cases like it. A check on 9 measured activation energies (of β-hydride elimination from alkyls of B, Al and Ga, and of the decay of SiH4, Si2H6 and GeH4) missed its marks, as only 5 gave a saddle in PBE0. With ωB97M-V added for such saddles, 9 of the same cases give one, and ωB97M-V is off by a mean of 10 kJ/mol (6.3%), and most on Si2H6, whose saddle lies under its products. Its changes between like molecules are 83% off, and too few are clear for a verdict.", "from_the_separate_reactants_to_the_saddle_without_tunnelling": {"enthalpy_at_298_K_kJ_per_mol": {"ωB97M-V": 249.9, "PBE0-D3(BJ)": 233.3, "r²SCAN-D4": 226.1, "ωB97M(2)": 256.2, "CCSD(T)": 248.8}, "agreement": "The 5 values agree on its sign. They span 30 kJ/mol, or 12% of ωB97M-V's.", "its_parts_kJ_per_mol": {"ωB97M-V electronic energy": 258.7, "spin–orbit shift": 0.0, "PBE0-D3(BJ) zero-point energy": -8.9, "heating to 298 K": 0.1}, "PBE0-D3(BJ)_entropy_at_298_K_J_per_mol_K": 8, "ωB97M-V_Gibbs_energy_at_1_bar_kJ_per_mol": {"298 K": 247, "500 K": 246, "700 K": 244}, "D3(BJ)_dispersion's_part_of_PBE0's_value_kJ_per_mol": -0.1}, "saddle_in_PBE0-D3(BJ)": {"imaginary_wavenumber_cm⁻¹": 1296, "breaking": [{"bond": "Ga–H", "length_Å": 1.627, "order": 0.64}, {"bond": "Ga–N", "length_Å": 2.166, "order": 0.57}], "forming": [{"bond": "N–H", "length_Å": 1.429, "order": 0.28}], "moving_hydrogen's_intrinsic_charge_e": 0.16, "centre's_intrinsic_charge_e": 0.42, "atoms_Å": "Ga 0.000 0.000 0.000; H 0.318 -1.467 0.454; H -1.082 1.214 -0.053; O -3.313 1.742 2.171; C -2.670 1.089 1.446; N -2.013 0.418 0.680"}}, "rates": {"method": "Transition-state theory for this one path, with no tunnelling or recrossing. It's capped where the step or its reverse would outrun the collisions of hard spheres 5 Å across. It's the forward rate alone, in the high-pressure limit, so a small molecule at a reactor's pressure can be far slower, and a surface far faster. The rates aren't checked against measurements, and an error of 10 kJ/mol changes one 8-fold at 300 °C. The methods share their entropies, whose error can be tenfold too, and isn't in the spread.", "200 °C": {"log10_of_the_rate_per_s": {"ωB97M-V": -14.2, "PBE0-D3(BJ)": -12.3, "r²SCAN-D4": -11.5, "ωB97M(2)": -14.9, "CCSD(T)": -14.0}, "spread_across_methods_in_powers_of_ten": 3.3, "in_ωB97M-V": {"set_by": "the saddle", "ΔH_kJ_per_mol": 249, "log10_of_the_prefactor_of_exp(−ΔH/RT)_per_s": 13.4}}, "300 °C": {"log10_of_the_rate_per_s": {"ωB97M-V": -9.3, "PBE0-D3(BJ)": -7.8, "r²SCAN-D4": -7.1, "ωB97M(2)": -9.8, "CCSD(T)": -9.2}, "spread_across_methods_in_powers_of_ten": 2.7, "in_ωB97M-V": {"set_by": "the saddle", "ΔH_kJ_per_mol": 249, "log10_of_the_prefactor_of_exp(−ΔH/RT)_per_s": 13.4}}, "400 °C": {"log10_of_the_rate_per_s": {"ωB97M-V": -5.8, "PBE0-D3(BJ)": -4.5, "r²SCAN-D4": -4.0, "ωB97M(2)": -6.3, "CCSD(T)": -5.7}, "spread_across_methods_in_powers_of_ten": 2.3, "in_ωB97M-V": {"set_by": "the saddle", "ΔH_kJ_per_mol": 249, "log10_of_the_prefactor_of_exp(−ΔH/RT)_per_s": 13.5}}}, "species": [{"species": "GaH2(NCO)", "name": "dihydrido(isocyanato)gallium", "formula": "CH2GaNO", "spin": "singlet", "starts_relaxed": {"by the learned potential": 24, "by DFT, until clearly higher": 3}, "in_PBE0-D3(BJ)": {"bonds_to_the_centre": [{"ligand": "H", "count": 2, "distances_Å": {"Ga–H": 1.537}, "bond_order": 0.94, "relaxed_force_constant_N_per_m": 246, "ligand's_intrinsic_charge_e": -0.15}, {"ligand": "NCO", "count": 1, "distances_Å": {"Ga–N": 1.834}, "bond_order": 0.82, "relaxed_force_constant_N_per_m": 289, "ligand's_intrinsic_charge_e": -0.45}], "angles_degrees": {"H–Ga–H": [130], "H–Ga–N": [114, 116]}, "centre's_charge_e": {"intrinsic": 0.75, "Bader": 1.38}, "dipole_moment_D": 2.93, "highest_filled_level_eV": -8.28, "orbital_gap_eV": 6.35, "zero_point_energy_kJ_per_mol": 70.4, "entropy_at_298_K_J_per_mol_K": 311, "strongest_harmonic_infrared_bands_[cm⁻¹,km/mol]": [[632, 111], [744, 128], [2034, 119], [2059, 135], [2355, 1471]], "atoms_Å": "Ga 0.000 0.000 0.000; H 0.552 -1.431 -0.099; H 0.563 1.325 -0.550; O -3.312 1.517 1.741; C -2.443 0.859 1.324; N -1.580 0.128 0.923"}}, {"species": "GaH", "name": "gallium monohydride", "formula": "HGa", "spin": "singlet", "spins_tried": ["singlet", "triplet"], "starts_relaxed": {"by the learned potential": 14, "by DFT, until clearly higher": 2}, "in_PBE0-D3(BJ)": {"bonds_to_the_centre": [{"ligand": "H", "count": 1, "distances_Å": {"Ga–H": 1.674}, "bond_order": 0.96, "relaxed_force_constant_N_per_m": 145, "ligand's_intrinsic_charge_e": -0.2}], "centre's_charge_e": {"intrinsic": 0.2, "Bader": 0.51}, "dipole_moment_D": 0.47, "highest_filled_level_eV": -5.97, "orbital_gap_eV": 4.27, "zero_point_energy_kJ_per_mol": 9.4, "entropy_at_298_K_J_per_mol_K": 200, "strongest_harmonic_infrared_bands_[cm⁻¹,km/mol]": [[1572, 852]], "atoms_Å": "Ga 0.000 0.000 0.000; H -1.279 0.527 0.943"}}, {"species": "HNCO", "name": "isocyanic acid", "formula": "CHNO", "smiles": "N=C=O", "spin": "singlet"}], "run_times": ["search over shapes, conformers and spins, with the learned potential OrbMol-v2, 3 runs (2 to 6 atoms): 13 to 32 s each on 4 vCPUs (AMD EPYC).", "PBE0-D3(BJ) relaxations and vibrations, in the DFT code, 3 runs (2 to 6 atoms): 22 to 180 s each on 4 vCPUs (AMD EPYC).", "single points in four functionals, with PBE0's charges and bond orders, in the DFT code, 4 runs (2 to 6 atoms): 16 to 58 s each on 4 vCPUs (AMD EPYC).", "CCSD(T) in a triple-zeta basis, and MP2 in a quadruple-zeta one, in the DFT code, 2 runs (6 atoms): 14 to 19 s each on 8 vCPUs (AMD EPYC).", "CCSD(T) in a triple-zeta basis, and MP2 in a quadruple-zeta one, in the DFT code, 2 runs (2 to 4 atoms): 5 to 8 s each on 4 vCPUs (AMD EPYC).", "search for the saddle point, with the learned potential OrbMol-v2 (6 atoms): 86 s on 4 vCPUs (AMD EPYC).", "PBE0-D3(BJ) saddle search and vibrations, in the DFT code (6 atoms): 172 s on 4 vCPUs (AMD EPYC)."]}